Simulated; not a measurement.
{"formula": "Ca4LaO(BO3)3", "space_group": "Cm", "property": "point defect", "of": {"defect": "F on O's site", "site": ["O", "2a", 0.1734, 0, 0.0818]}, "method": {"name": "HSE06 supercell at one k-point, with the atoms held where r²SCAN left them after a search in PBEsol, and corrected for its size", "program": "VASP 6.6.1, with our DFT code for the band gap and the permittivities, and pydefect 0.10.1 for the correction"}, "notes": ["Only the nearest neighbours are listed, so longer bonds may be left out.", "The remaining notes are on the crystal's structure and ground state.", "The gap in r²SCAN is typically 20 to 30% too narrow, by our tests."], "caution": "Some of these results are doubtful; see the notes after them.", "values": {"host_band_gap_eV": 6.06, "stable_charges": [1, 0, -1], "transition_levels": [{"charges": "+1/0", "above_valence_band_eV": 5.26, "below_conduction_band_eV": 0.8}, {"charges": "0/-1", "above_valence_band_eV": 5.47, "below_conduction_band_eV": 0.59}]}, "structure": {"cell": {"a": 8.147, "b": 16.047, "c": 3.628, "beta": 101.4}, "sites": [["Ca", "4b", 0, 0.1144, 0], ["Ca", "4b", 0.1287, 0.3186, 0.3381], ["La", "2a", 0.3532, 0, 0.6652], ["B", "2a", 0.7412, 0, 0.3764], ["B", "4b", 0.3128, 0.1958, 0.7578], ["O", "2a", 0.1734, 0, 0.0818], ["O", "2a", 0.5683, 0, 0.279], ["O", "4b", 0.1601, 0.1687, 0.5588], ["O", "4b", 0.322, 0.2707, 0.9453], ["O", "4b", 0.326, 0.4252, 0.4247], ["O", "4b", 0.4554, 0.1485, 0.7631]], "relaxed_in": "r²SCAN", "starting_structure": "a measured one from the Crystallography Open Database"}, "ground_state": {"method": "r²SCAN", "program": "our DFT code", "energy_above_hull_meV_per_atom": 1, "magnetic_order": "none"}, "notes_on_the_results": {"notes": ["Charges from +1 to −1 were calculated, in a supercell of 72 atoms whose images lie 9.8 Å apart. There, at one mean-value k-point, away from Γ, VASP relaxed 13 defect structures with PBEsol, and then, with r²SCAN, the best at each charge that the defect held. A relaxation stops, often at its first step in the second functional, once it is predicted to gain under 4 meV more in the first or 8 meV in the second, and that gain is counted. One that runs out of steps may have up to 50 meV left. The size correction (after Kumagai and Oba) uses a static permittivity of 8.8 to 14.7 by axis. Of three sites it is on the one that is lowest at a charge of +1, by 1.03 and 1.08 eV in PBEsol. Its other charges were started only there, and on another site its levels may differ. Of the six sites that O has, only three were calculated.", "VASP then ran HSE06 on three of the defect's structures and on the perfect cell, with the atoms held. Those are the states that were stable in r²SCAN or might become so, and the hybrid hasn't tested any other charge. The valence-band top is the perfect cell's highest level, moved by r²SCAN's step from its k-point to the true top, and the gap of 6.1 eV is HSE06's by our DFT code.", "As the Fermi level rises through the gap, the defect's charge goes from +1 to 0, then −1. (+1/0) lies 5.26 eV above the valence-band top and 0.80 eV below the conduction-band bottom. (0/−1) lies 5.47 eV above the valence-band top and 0.59 eV below the conduction-band bottom.", "Counting from the valence-band top, the study from r²SCAN's energies, in the same gap, has (+1/0) at 5.14 eV; (0/−1) at 5.39 eV.", "At a charge of +1, it has 2 Ca at 2.33 Å and 2 La at 2.49 Å, where O had 2 Ca at 2.30 Å and 2 La at 2.31 Å. At a charge of 0, with one unpaired electron and 67% of the atoms' spin on two La, it has 2 Ca at 2.23 to 2.33 Å and 2 La at 2.51 to 2.56 Å, where O had 2 Ca at 2.30 Å and 2 La at 2.31 Å, and lies 0.3 Å off the site. At a charge of −1, it has 2 Ca at 2.23 to 2.34 Å and 2 La at 2.52 Å, where O had 2 Ca at 2.30 Å and 2 La at 2.31 Å, and lies 0.3 Å off the site.", "Much of the conduction-band bottom lies on La, whose 4f levels r²SCAN misplaces, so the defect's levels are less sure than usual.", "The charge 0 is stable by only 0.10 eV, which is within this method's error, so it may not be stable at all. In the study in r²SCAN, the last electron at a charge of −1 is bound hardly more deeply, if at all, than one that traps itself in the perfect crystal, which gains 0.71 eV with its self-interaction avoided. So it may belong or pass to the host, and that charge may not be stable. HSE06 often makes so wide a gap too narrow, by a few tenths of an eV or, in the widest, by over 2 eV, so levels may lie further from one edge or both than is given, and one just inside the true gap may be missed."], "on_the_method": {"known_error": "Twenty donors' levels were 0.13 eV from measured ones on average, but the eight deeper than 0.1 eV were 0.3 off and the worst 1.2."}}, "run_times": {"this_property": ["Our DFT code, r²SCAN single point (18 atoms, 48 k-points): 15 s on 4 vCPUs (AMD EPYC).", "Our DFT code, HSE06 single point (18 atoms, 24 k-points): 41 s on 16 vCPUs (AMD EPYC).", "Our DFT code, r²SCAN single point with band energies (18 atoms, 81 k-points, bands at 4 k-points): 18 s on 4 vCPUs (AMD EPYC).", "Our DFT code, r²SCAN DFPT Γ-point phonons, permittivity and Born charges with their ground state (18 atoms, 48 k-points, further k-points of its own for the field's response): 48 s on 16 vCPUs (AMD EPYC).", "pydefect, finite-size charge corrections, 14 runs: 2 to 4 s each on 4 vCPUs, summing to 37 s.", "Its runs, timed or not, include those on the perfect crystal, and the semilocal search for the defect's structures."]}}